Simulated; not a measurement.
{"formula": "SrPdGeSi2", "space_group": "I4mm", "property": "band gap", "method": {"name": "HSE06, without phonons or spin–orbit coupling", "program": "dft", "known_error": "In our tests HSE06 closed several narrow gaps, of up to 0.3 eV, and an optical one of 0.75 eV. A zero can also be false where the real crystal has a lower symmetry."}, "structure": {"cell": {"a": 4.348, "c": 10.223}, "sites": [["Sr", "2a", 0, 0, 0], ["Pd", "2a", 0, 0, 0.3506], ["Ge", "2a", 0, 0, 0.6025], ["Si", "4b", 0, 0.5, 0.2453]], "relaxed_in": "r²SCAN", "starting_structure": "a calculated one from the Open Quantum Materials Database"}, "values": {"band_gap_eV": 0.0}, "ground_state": {"method": "r²SCAN", "program": "dft", "energy_above_hull_meV_per_atom": 27, "band_gap_eV": 0.0, "magnetic_order": "none"}, "run_times": {"this_property": ["HSE06 single point with band energies (5 atoms, 147 k-points, bands at 6 k-points): 54 s on 16 vCPUs (AMD EPYC)."]}}